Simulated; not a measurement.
{"formula": "Ba2AmIrO6", "space_group": "Fm-3m", "property": "relaxed structure and formation energy", "method": {"name": "r²SCAN", "program": "dft", "known_error": "On compounds of Pa to Cm in our tests, with or without rVV10, it missed over 50 measured formation enthalpies by 0.07 to 0.08 eV per atom and 147 volumes by 2.2% on average."}, "notes": ["DFT took every step of the relaxation. No distortion of lower symmetry was looked for, except any that an order of spins or orbitals brings, so the crystal may be unstable against one.", "The values with spin–orbit coupling rest on a further run, with no atom moved and the spins started along c. All the others leave it out. With Pa to Cm we haven't tested the coupling's effect on the formation energy against measurement, and it can differ much between functionals and between programs.", "The hull is built from a list of measured and predicted phases of these elements, in the same method. Most of those were relaxed by a learned potential and then loosely by DFT, which in a few left the potential's cell as it was.", "In our tests the cohesive energies of 22 transition metals missed by 0.4 eV per atom on average, and a compound carries its elements' errors in proportion.", "In our tests the cohesive energies of Th to Cm missed by up to 1 eV per atom.", "The density takes Am's mass number as 243.", "The states at the Fermi level are averaged over about 0.1 eV.", "Nearly all the compounds of Am from which the hull is built are copies of like elements' compounds, so a missing competing phase is likelier than usual.", "A partly filled 5f shell has several states in r²SCAN, and a calculation can end in one that is up to 0.1 eV per atom above the lowest, with another gap and another ranking of the magnetic orders. In our tests against measurement, r²SCAN bound trivalent americium too weakly, by about 0.8 eV for each Am atom, and tetravalent by 0.4. So it can make americium divalent where it really isn't.", "The moments on americium are the spins alone, without the orbital moment. In trivalent americium, the usual kind, the orbital moment cancels the spin, so americium may really have no moment.", "Americium has no stable isotope, so this crystal is radioactive.", "Without a U, r²SCAN can turn an insulating oxide or halide with moments into a metal.", "The magnetic orders were compared without spin–orbit coupling, which is strong on Ir, and can change which is lowest.", "r²SCAN can give a metal moments that are too large, or that the real one lacks, and can choose the wrong order."], "caution": "Some of these results are doubtful; see the notes after them.", "structure": {"cell": {"a": 8.413}, "sites": [["Ba", "8c", 0.25, 0.25, 0.25], ["Am", "4a", 0, 0, 0], ["Ir", "4b", 0.5, 0.5, 0.5], ["O", "24e", 0.264, 0, 0]], "relaxed_in": "r²SCAN", "before_relaxation": {"source": "a guess, made by putting other elements into another crystal's structure, with its cell estimated from like compounds, by learned potentials and a fit to DFT's volumes", "space_group": "Fm-3m", "cell": {"a": 8.433}, "sites": [["Ba", "8c", 0.25, 0.25, 0.25], ["Am", "4a", 0, 0, 0], ["Ir", "4b", 0.5, 0.5, 0.5], ["O", "24e", 0.2672, 0, 0]]}}, "values": {"formation_energy_eV_per_atom": -2.48, "energy_above_hull_meV_per_atom": 0, "cohesive_energy_eV_per_atom": 5.53, "band_gap_eV": 0.0, "states_at_fermi_level_per_eV_per_atom": 0.24, "unenhanced_sommerfeld_coefficient_mJ_per_K2_per_mol_of_atoms": 0.56, "density_g_per_cm3": 8.99, "volume_Å3_per_atom": 14.89, "magnetic_order": "ferrimagnetic", "kind_of_order_is_decided_in_this_method": true, "net_moment_μB_per_formula_unit": 4.0, "formation_energy_with_spin_orbit_eV_per_atom": -2.533, "band_gap_with_spin_orbit_eV": 0.0, "states_at_fermi_level_with_spin_orbit_per_eV_per_atom": 0.22, "dimensions_of_bonding": 3, "is_polar": false, "nearest_neighbours_Å": {"Ir–O": 1.99, "Am–O": 2.22, "Ba–O": 2.98}, "neighbours": {"Ba": "12 O at 2.98 Å [BaO₁₂ cuboctahedron]", "Am": "6 O at 2.22 Å [AmO₆ octahedron]", "Ir": "6 O at 1.99 Å [IrO₆ octahedron]", "O": "1 Ir at 1.99 Å, 1 Am at 2.22 Å and 4 Ba at 2.98 Å"}, "shortest_distances_of_other_pairs_Å": {"Ba–Am": 3.64, "Ba–Ir": 3.64}, "lowest_mixture_of_other_formulas": [{"formula": "Ba4AmIr3O12", "space_group": "C2/m", "share_of_atoms": 0.667, "formation_energy_eV_per_atom": -2.169, "structure_is_by_analogy": true}, {"formula": "BaAmO3", "space_group": "R-3c", "share_of_atoms": 0.333, "formation_energy_eV_per_atom": -3.08, "structure_is_by_analogy": true}], "energy_above_that_mixture_meV_per_atom": -7}, "notes_on_the_results": {"notes": ["Through its 12 O, Ba shares faces with 6 Ba, 4 Am and 4 Ir, and corners with 12 Ba. Through its 6 O, Am shares faces with 8 Ba, and corners with 6 Ir. Through its 6 O, Ir shares faces with 8 Ba, and corners with 6 Am.", "The formation energy is relative to bcc Ba, distorted double hcp Am (antiferromagnetic in r²SCAN, unlike the real metal), fcc Ir and O₂ molecules.", "Another structure of this formula, one built by analogy with a form of Ba₂PrIrO₆, in space group P4/mnc, lies 2 meV per atom below the crystal, which counts as a tie, and has nearly the same volume.", "The relaxed crystal is itself among the listed phases, one built by analogy with a form of Ba₂NdIrO₆.", "It has no gap, as the valence and conduction bands overlap, by at least 0.41 eV. r²SCAN puts the filled 5f levels of americium too high and the empty ones too low, which can close a gap, and then makes its magnetic order unreliable.", "With spin–orbit coupling it has no gap, as the valence and conduction bands, of both spins together, overlap by at least 0.17 eV. Without it there is none, as they overlap by at least 0.41 eV. The two overlaps come from different k-points, so a change in them needn't all be the coupling's."]}, "run_times": {"relaxation_and_ground_state": ["r²SCAN single point, 6 runs (spin-polarised): from 15 s (10 atoms, 4×4×4 k-mesh) to 55 s (10 atoms, 9×9×9 k-mesh) on 4 vCPUs (Intel Xeon), summing to 3.9 min.", "r²SCAN single point, 2 runs (spin-polarised, light settings): 18 s (20 atoms, 108 k-points) and 65 s (40 atoms, 54 k-points) on 16 vCPUs (Intel Xeon).", "r²SCAN relaxation (10 atoms, 7×7×7 k-mesh, spin-polarised, 5 steps): 40 s on 16 vCPUs (Intel Xeon).", "r²SCAN single point with band energies, 2 runs (10 atoms, 9×9×9 k-mesh, spin-polarised): 15 s (bands at 68 k-points) and 25 s (bands at 178 k-points) on 16 vCPUs (Intel Xeon).", "r²SCAN single point with band energies, 2 runs (10 atoms, 9×9×9 k-mesh, spin-polarised): 65 s (bands at 16 k-points) and 90 s (bands at 26 k-points) on 4 vCPUs (Intel Xeon).", "r²SCAN single point with density of states (10 atoms, 5×5×5 k-mesh, 10×10×10 k-mesh for the density of states, spin-polarised): 31 s on 4 vCPUs (Intel Xeon).", "r²SCAN+SOC single point with density of states (10 atoms, 5×5×5 k-mesh, 10×10×10 k-mesh for the density of states): 90 s on 16 vCPUs (Intel Xeon).", "r²SCAN+SOC single point with band energies (10 atoms, 5×5×5 k-mesh, bands at 17 k-points): 58 s on 16 vCPUs (Intel Xeon).", "Together these used 1.8 vCPU-hours."]}}